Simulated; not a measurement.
{"formula": "K3Na2LiI6", "space_group": "C2/m", "property": "Bader charges", "method": {"name": "r²SCAN+rVV10, with Bader's analysis of the density", "program": "our DFT code", "known_error": "In our tests on over 100 crystals, our DFT code's and VASP's mean charges of an element differed by 0.01 e in the median, and by about 0.3 e at most, in perchlorates, where our DFT code's match a calculation with all the electrons."}, "notes": ["A Bader charge is not an oxidation state: in a salt it's usually smaller, and in an alloy it also counts how the atoms share the space.", "Our own script averages the atoms' charges, and gives any maximum of the density on a bond between two like atoms of a non-metal or metalloid to those atoms.", "The values leave out spin–orbit coupling.", "The remaining notes are on the crystal's structure and ground state.", "The gap of a halide in r²SCAN+rVV10 is typically 25 to 35% too narrow, by our tests.", "With spin–orbit coupling a gap in r²SCAN+rVV10 is usually too narrow, so it needn't be nearer the real one than the gap without."], "structure": {"cell": {"a": 8.061, "b": 13.951, "c": 8.239, "beta": 109.05}, "sites": [["K", "2a", 0, 0, 0], ["K", "4g", 0, 0.3298, 0], ["Na", "4h", 0, 0.1656, 0.5], ["Li", "2d", 0, 0.5, 0.5], ["I", "4i", 0.2505, 0, 0.7224], ["I", "8j", 0.2348, 0.3382, 0.7194]], "relaxed_in": "r²SCAN+rVV10", "starting_structure": "a calculated one from the Alexandria database"}, "values": {"mean_charges_e": {"K": 0.82, "Na": 0.87, "Li": 0.92, "I": -0.85}, "mean_basin_volumes_Å3": {"K": 22.2, "Na": 10.4, "Li": 4.7, "I": 57.6}}, "ground_state": {"method": "r²SCAN+rVV10", "program": "our DFT code", "energy_above_hull_meV_per_atom": 19, "magnetic_order": "none"}, "run_times": {"this_property": ["Our DFT code, r²SCAN+rVV10 single point with Bader charges (12 atoms, 100 k-points): 19 s on 16 vCPUs (Intel Xeon)."]}}